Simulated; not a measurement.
{"formula": "HfTaVO6", "space_group": "P4_2nm", "property": "magnetic ground state among collinear orders", "method": {"name": "r²SCAN+U (U = 1 eV on V)", "program": "dft", "known_error": "On oxides and halides with a U in our tests, it told rightly whether a magnet has a net moment or is an antiferromagnet in 158 of 184, missed measured ordered moments by 0.3 μB on average, and gave an order to 10 of 11 that really have none. Its competing phases and elements may have used one too. Put on one zero, their energies agreed within 0.13 meV per atom in nine of ten, but about one magnetic run in fifty ended in another state."}, "notes": ["The moments are spins alone, and a site's is that within a sphere whose radius is about 0.4 of its atom's shortest bond.", "The values with spin–orbit coupling rest on a further run, with no atom moved and the spins started along c. All the others leave it out.", "In our tests on oxides, the gap in r²SCAN with a U missed measured ones by 0.5 eV on average, and was about as often too wide as too narrow."], "caution": "Some of these results are doubtful; see the notes after them.", "structure": {"cell": {"a": 4.733, "c": 9.319}, "sites": [["Hf", "2a", 0, 0, 0], ["Ta", "2a", 0, 0, 0.3367], ["V", "2a", 0, 0, 0.6696], ["O", "4c", 0.1913, 0.1913, 0.499], ["O", "4c", 0.1979, 0.1979, 0.1763], ["O", "4c", 0.2028, 0.2028, 0.8332]], "relaxed_in": "r²SCAN+U (U = 1 eV on V)", "starting_structure": "a calculated one from the Alexandria database"}, "values": {"magnetic_order": "antiferromagnetic", "kind_of_order_is_decided_in_this_method": true, "net_moment_μB_per_formula_unit": 0.0, "site_moments_μB": {"V": [1.56, -1.56]}, "with_spin_orbit": {"sizes_of_spin_moments_μB": {"V": 1.55}}, "without_it_on_the_same_k_points": {"sizes_of_spin_moments_μB": {"V": 1.56}}, "list_of_orders": [{"order": "the ground state's order (spins opposed in half of the V–V pairs at 4.73 Å and half at 5.74 Å)", "energy_meV_per_magnetic_atom": -0.6}, {"order": "spins opposed in all of the V–V pairs at 4.73 Å and half at 5.74 Å", "energy_meV_per_magnetic_atom": -0.1}, {"order": "parallel spins", "energy_meV_per_magnetic_atom": 0}, {"order": "spins opposed in none of the V–V pairs at 4.73 Å and half at 5.74 Å", "energy_meV_per_magnetic_atom": 0.1}]}, "ground_state": {"method": "r²SCAN+U", "program": "dft", "energy_above_hull_meV_per_atom": 25}, "notes_on_the_results": {"notes": ["By their coarse meshes of k-points, the list's energies can be several meV off.", "Spins are opposed in half of the V–V pairs at 4.73 Å and in half at 5.74 Å. The spins form (100) layers 2.4 Å apart, two up and two down.", "This is the lowest state found from eight collinear starts. The list's distances and energies, per V, are from rougher runs with fewer k-points, on the structure relaxed from parallel spins. With the full k-points, and relaxed only where that promised a gain, this state lies 0.6 meV per V below parallel spins. Relaxing this order promised next to no gain, so its structure is the one to which the parallel start relaxed. The list leaves out further states, from +0.4 up.", "The electrons with a U may settle in several states, and this is the lowest that a search found in this cell."]}}